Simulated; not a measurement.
{"formula": "Ni7GaSi2", "space_group": "I4/mmm", "property": "orbital make-up of the electronic states", "method": {"name": "r²SCAN, with Löwdin's projections of the states", "program": "our DFT code", "known_error": "In our tests on 61 crystals, our DFT code and VASP agreed within 0.05 eV on a centre and 1 point on a share nine times in ten, but another choice of orbitals often changes a share by 10 to 60% of itself, and typically moves a centre by 0.1 eV, or by 0.3 for an early metal's d and 0.7 for a metal's p."}, "notes": ["Our DFT code projects the states on free atoms' orbitals, made orthogonal by Löwdin's method, and our own script averages over energy, so counts and shares are approximate.", "A shell's centre is the mean energy of the middle 80% of its filled states, over all its element's atoms, and its marks are the means around their 10% and 90% points. Its count includes its share of the bonds, so a formally empty shell has one too.", "Energies are from the Fermi level, and states are counted down to −12 eV, or −17 for Ga 4s, Ga 4p and Si 3p. A shell may have gaps between its marks, so its centre is a mean and needn't be a level. Weight in a distant band can pull a mark far out, and the centre too.", "Densities of states are of both spins, and are converged to about 5%, except beside narrow peaks and in dips. Those at the Fermi level are averaged over about 0.1 eV, so beside a steep edge they take in its tail.", "The rest of the states lies in shells that aren't named, such as most elements' outer s, or in no orbital, as between the atoms. Most metals' empty p shells aren't projected on, so their neighbours' counts and shares take in part of that weight."], "values": {"filled_shells": {"Ni 3d": {"electrons_per_atom": 8.9, "centre_eV": -2.14, "lower_mark_eV": -4.0, "upper_mark_eV": -0.8}, "Ga 4s": {"electrons_per_atom": 1.3, "centre_eV": -7.57, "lower_mark_eV": -9.3, "upper_mark_eV": -3.2}, "Ga 4p": {"electrons_per_atom": 2.6, "centre_eV": -4.05, "lower_mark_eV": -7.1, "upper_mark_eV": -1.7}, "Si 3p": {"electrons_per_atom": 3.1, "centre_eV": -4.49, "lower_mark_eV": -6.4, "upper_mark_eV": -1.7}}, "states_at_the_fermi_level_per_eV_per_atom": 0.34, "mean_states_per_eV_per_atom_in_ranges_from_the_fermi_level": {"−1.5 to 0 eV": 1.4, "−0.3 to 0 eV": 0.34, "0 to 0.3 eV": 0.39, "0 to 1.5 eV": 0.41}, "shares_at_the_fermi_level_percent": {"Ni 3d": 69, "Si 3p": 13, "Ga 4p": 6, "Ga 4s": 1, "the rest": 11}, "states_at_the_fermi_level_per_eV_per_atom_of_its_element": {"Ni 3d": 0.34, "Ga 4s": 0.029, "Ga 4p": 0.2, "Si 3p": 0.22}}, "structure": {"cell": {"a": 3.664, "c": 17.409}, "sites": [["Ni", "2a", 0, 0, 0], ["Ni", "4d", 0, 0.5, 0.25], ["Ni", "8g", 0, 0.5, 0.0973], ["Ga", "2b", 0, 0, 0.5], ["Si", "4e", 0, 0, 0.1717]], "relaxed_in": "r²SCAN", "starting_structure": "a calculated one from the Alexandria database"}, "ground_state": {"method": "r²SCAN", "program": "our DFT code", "energy_above_hull_meV_per_atom": 86, "magnetic_order": "none"}, "notes_on_the_results": {"notes": ["Within 1.5 eV of the Fermi level the density of states, per eV and atom and averaged over about 0.1 eV, is highest (2.50) at the lower end of that range. Within 1.5 eV of the Fermi level it is lowest (0.34) at −0.05 eV."]}, "run_times": {"this_property": ["Our DFT code, r²SCAN single point with density of states (10 atoms, 10×10×10 k-mesh, 18×18×18 k-mesh for the density of states): 29 s on 16 vCPUs (AMD EPYC)."]}}